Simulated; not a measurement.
{"formula": "Np(BF4)3", "space_group": "P6_3/m", "property": "relaxed structure and formation energy", "method": {"name": "r²SCAN+U (U = 1 eV on Np)", "program": "dft", "known_error": "On 18 oxides and halides of Np and Pu in our tests, each left out of the fit of its elements' energies, it missed measured formation enthalpies by 0.04 eV per atom on average, but, partly against estimated enthalpies, it put some halides 0.05 to 0.27 too low."}, "notes": ["A learned potential took the relaxation's first steps, and DFT finished it. No distortion of lower symmetry was looked for, except any that an order of spins or orbitals brings, so the crystal may be unstable against one.", "The values with spin–orbit coupling rest on a further run, with no atom moved and the spins started along c. All the others leave it out.", "The hull is built from a list of measured and predicted phases of these elements, in the same method. Most of those were relaxed by a learned potential and then loosely by DFT, which in a few left the potential's cell as it was.", "The energies of the metals with a U, and of O₂, F₂ and Cl₂, each have a shift that is fitted to measured formation enthalpies.", "In our tests on halides, partly against estimated enthalpies, the method favoured trivalent Np too much, by up to 0.25 eV per atom, which bears on the energy above the hull.", "A label such as F1 counts that element's sites, in the structure's order.", "The formation energy is relative to Np's fitted energy, α-rhombohedral B and F₂'s fitted energy.", "Our list of phases has no other structure of this formula, so none was compared.", "The moments on neptunium are the spins alone, without the orbital moment, which opposes the spin and is usually as large or larger. The real moments on neptunium, and their order, may be quite different, or they may vanish.", "Neptunium has no stable isotope, so this crystal is radioactive.", "The formation energy isn't corrected for spin–orbit coupling.", "In our tests on NpO₂ and PuO₂, the gap in r²SCAN+U was 0.9 to 1.4 eV too narrow (against the measured gaps in McCleskey et al., J. Appl. Phys. 113, 013515, 2013).", "With spin–orbit coupling a gap in r²SCAN+U is usually too narrow, so it needn't be nearer the real one than the gap without.", "r²SCAN+U can choose the wrong magnetic order, or give one to a crystal that really has none."], "caution": "Some of these results are doubtful; see the notes after them.", "structure": {"cell": {"a": 9.047, "c": 5.874}, "sites": [["Np", "2c", "1/3", "2/3", 0.25], ["B", "6h", 0.3842, 0.0931, 0.25], ["F", "6h", 0.0244, 0.4715, 0.25], ["F", "6h", 0.2145, 0.0131, 0.25], ["F", "12i", 0.2002, 0.7433, 0.5556]], "relaxed_in": "r²SCAN+U (U = 1 eV on Np)", "before_relaxation": {"source": "a calculated one from the Alexandria database", "space_group": "P6_3/m", "cell": {"a": 9.231, "c": 5.9}, "sites": [["Np", "2c", "1/3", "2/3", 0.25], ["B", "6h", 0.3836, 0.0925, 0.25], ["F", "6h", 0.031, 0.4679, 0.25], ["F", "6h", 0.2163, 0.0225, 0.25], ["F", "12i", 0.1975, 0.7372, 0.5541]]}}, "values": {"formation_energy_eV_per_atom": -3.361, "energy_above_hull_meV_per_atom": 0, "band_gap_eV": 3.1, "gap_is_direct": true, "least_direct_gap_eV": 3.1, "density_g_per_cm3": 3.97, "volume_Å3_per_atom": 13.01, "magnetic_order": "ferromagnetic", "kind_of_order_is_decided_in_this_method": false, "net_moment_μB_per_formula_unit": 4.0, "band_gap_with_spin_orbit_eV": 2.9, "dimensions_of_bonding": 3, "is_polar": false, "nearest_neighbours_Å": {"B–F": 1.33, "Np–F": 2.45}, "neighbours": {"Np": "9 F at 2.45 Å [NpF₉ tricapped trigonal prism]", "B": "4 F (1 at 1.33 and 3 at 1.43 Å)", "F1": "1 B at 1.43 Å and 1 Np at 2.45 Å", "F2": "1 B at 1.33 Å", "F3": "1 B at 1.43 Å and 1 Np at 2.45 Å"}, "lowest_mixture_of_other_formulas": [{"formula": "BF3", "space_group": "P2_1/c", "share_of_atoms": 0.75, "formation_energy_eV_per_atom": -3.014, "structure_is_from": "the Materials Project"}, {"formula": "NpF3", "space_group": "P6_3cm", "share_of_atoms": 0.25, "formation_energy_eV_per_atom": -4.209, "structure_is_by_analogy": true}], "energy_above_that_mixture_meV_per_atom": -49}, "notes_on_the_results": {"notes": ["The lowest orders that were compared lie within 1 meV per magnetic atom of each other, so in this method the crystal would order only below about 10 K, if at all, unless other pairs of spins couple more strongly.", "Through its 9 F, Np shares corners with 9 B. Through its 4 F, B shares corners with 3 Np.", "The relaxed crystal is itself among the listed phases, one from Alexandria.", "The magnetic order is undecided, since the lowest states are too close to rank with confidence.", "An order of the f orbitals shifts atoms by up to 0.01 Å, which is averaged out in the structure that is given.", "Occupations of the f shells' natural orbitals, out of 1 for each spin, with U = 1 eV on Np: Np, majority 1.00 × 4, 0.02 × 3 and minority 0.02 × 5, 0.01 × 2. These 5f orbitals are found without spin–orbit coupling, which would mix them, so the real states are combinations of them.", "The electrons with a U may settle in several states, and this is the lowest that a search found in this cell. The orbitals with a U have less symmetry than the starting structure, and the atoms were free to follow.", "The band gap is direct, at Γ. Both edges of the gap belong to the majority spin. The valence bands are as high at M, to within 0.01 eV."]}, "run_times": {"relaxation_and_ground_state": ["The learned potential PET-OMat, first guess at the structure, which DFT may not use (32 atoms): 9 s on 4 vCPUs (AMD EPYC).", "r²SCAN+U single point, 7 runs (32 atoms, spin-polarised): from 59 s (16 k-points, light settings) to 6.1 min (36 k-points) on 4 vCPUs (Intel Xeon), summing to 20 min.", "r²SCAN+U single point, 5 runs (spin-polarised, light settings): from 62 s (32 atoms, 4×4×4 k-mesh) to 3.7 min (64 atoms, 32 k-points) on 16 vCPUs, summing to 9.5 min.", "r²SCAN+U search for the lowest filling of the orbitals, 3 runs (32 atoms, 12 k-points, spin-polarised, light settings): 84 s to 6.0 min each on 4 vCPUs (Intel Xeon), summing to 13 min.", "r²SCAN+U relaxation, 5 runs (32 atoms, spin-polarised): from 76 s (112 k-points, 2 steps) to 8.7 min (36 k-points, 12 steps) on 16 vCPUs, summing to 18 min.", "r²SCAN+U single point with band energies, 3 runs (32 atoms, spin-polarised): from 62 s (36 k-points, bands at 12 k-points) to 2.3 min (112 k-points, bands at 25 k-points) on 16 vCPUs (Intel Xeon), summing to 5.5 min.", "r²SCAN+U+SOC single point with band energies, 2 runs (32 atoms, 36 k-points): 6.1 min (bands at 12 k-points) and 44 min (with a search for the band edges over many further k-points) on 16 vCPUs (Intel Xeon).", "Together these used 24 vCPU-hours."]}}